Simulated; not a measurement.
{"formula": "Mo2Ru5SiB2", "space_group": "P4/mbm", "property": "relaxed structure and formation energy", "method": {"name": "r²SCAN", "program": "dft", "known_error": "On alloys and other crystals with few anions or none in our tests, it missed measured formation enthalpies by 0.05 eV per atom and volumes by 1.5% on average. Its competing phases and elements may have used any of our builds. Put on one zero, their energies agreed within 0.13 meV per atom in nine of ten, but about one magnetic run in fifty ended in another state."}, "notes": ["A learned potential took the relaxation's first steps, and DFT finished it. No distortion of lower symmetry was looked for, except any that an order of spins or orbitals brings, so the crystal may be unstable against one.", "The hull is built from a list of measured and predicted phases of these elements, in the same method. Most of those were relaxed by a learned potential and then loosely by DFT, which in a few left the potential's cell as it was.", "In our tests the cohesive energies of 22 transition metals missed by 0.4 eV per atom on average, and a compound carries its elements' errors in proportion.", "The states at the Fermi level are averaged over about 0.1 eV.", "A label such as Ru1 counts that element's sites, in the structure's order.", "Our list of phases has no other structure of this formula, so none was compared."], "structure": {"cell": {"a": 9.202, "c": 2.863}, "sites": [["Mo", "4g", 0.1788, 0.6788, 0], ["Ru", "2c", 0, 0.5, 0.5], ["Ru", "8j", 0.0641, 0.21, 0.5], ["Si", "2a", 0, 0, 0], ["B", "4g", 0.3744, 0.8744, 0]], "relaxed_in": "r²SCAN", "before_relaxation": {"source": "a calculated one from the Alexandria database", "space_group": "P4/mbm", "cell": {"a": 9.276, "c": 2.883}, "sites": [["Mo", "4g", 0.1795, 0.6795, 0], ["Ru", "2c", 0, 0.5, 0.5], ["Ru", "8j", 0.0632, 0.2099, 0.5], ["Si", "2a", 0, 0, 0], ["B", "4g", 0.3744, 0.8744, 0]]}}, "values": {"formation_energy_eV_per_atom": -0.419, "energy_above_hull_meV_per_atom": 0, "cohesive_energy_eV_per_atom": 6.4, "band_gap_eV": 0.0, "states_at_fermi_level_per_eV_per_atom": 0.5, "unenhanced_sommerfeld_coefficient_mJ_per_K2_per_mol_of_atoms": 1.17, "density_g_per_cm3": 10.23, "volume_Å3_per_atom": 12.12, "magnetic_order": "none", "dimensions_of_bonding": 3, "is_polar": false, "nearest_neighbours_Å": {"Ru–B": 2.16, "Ru–Si": 2.48, "Mo–B": 2.55}, "neighbours": {"Mo": "3 B (1 at 2.55 and 2 at 2.84 Å), 10 Ru (2 at 2.73, 4 at 2.78 and 4 at 2.84 Å) and 2 Mo at 2.86 Å", "Ru1": "4 B at 2.17 Å, 4 Mo at 2.73 Å and 6 Ru (4 at 2.73 and 2 at 2.86 Å)", "Ru2": "2 B at 2.16 Å (83° apart), 2 Si at 2.48 Å, 6 Ru (1 at 2.73, 4 at 2.86 and 1 at 2.94 Å) and 4 Mo (2 at 2.78 and 2 at 2.84 Å)", "Si": "8 Ru at 2.48 Å and 2 Si at 2.86 Å", "B": "6 Ru (4 at 2.16 and 2 at 2.17 Å) and 3 Mo (1 at 2.55 and 2 at 2.84 Å)"}, "shortest_distances_of_other_pairs_Å": {"Mo–Si": 3.38}, "lowest_mixture_of_other_formulas": [{"formula": "MoB", "space_group": "I4_1/amd", "share_of_atoms": 0.4, "formation_energy_eV_per_atom": -0.525, "structure_is_from": "the Materials Project"}, {"formula": "Ru", "share_of_atoms": 0.4}, {"formula": "RuSi", "space_group": "P2_13", "share_of_atoms": 0.2, "formation_energy_eV_per_atom": -0.66, "structure_is_from": "the Materials Project"}], "energy_above_that_mixture_meV_per_atom": -77}, "notes_on_the_results": {"notes": ["The formation energy is relative to bcc Mo, hcp Ru, diamond Si and α-rhombohedral B.", "The relaxed crystal is itself among the listed phases, one from Alexandria.", "No lower state came from starting with parallel or opposed spins."]}, "run_times": {"relaxation_and_ground_state": ["The learned potential PET-MAD, first guess at the structure, which DFT may not use (20 atoms): 17 s on 4 vCPUs (AMD EPYC).", "r²SCAN single point, 7 runs (20 atoms): from 20 s (126 k-points, light settings) to 23 s (162 k-points, light settings) on 4 vCPUs, summing to 2.5 min.", "r²SCAN single point, 6 runs: from 10 s (20 atoms, 126 k-points, spin-polarised, light settings) to 18 s (40 atoms, 81 k-points, spin-polarised, light settings) on 16 vCPUs, summing to 89 s.", "r²SCAN relaxation (20 atoms, 144 k-points, 5 steps): 12 s on 16 vCPUs (Intel Xeon).", "r²SCAN single point with band energies (20 atoms, 180 k-points, bands at 120 k-points): 16 s on 16 vCPUs (AMD EPYC).", "Together these used 42 vCPU-minutes."]}}